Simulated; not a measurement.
{"formula": "Cs2NaFeCl6", "space_group": "Fm-3m", "property": "an insulator's band gap by Slater's half-occupation idea, a semilocal stand-in for GW", "method": {"name": "the DFT-1/2 method, starting from the crystal as relaxed in r²SCAN+U+rVV10 (U = 2.5 eV on Fe)", "program": "VASP 6.6.1; Quantum ESPRESSO 7.5 for the free atoms' tabulated potentials", "run_in": "PBEsol-1/2", "in_general": "Ferreira, Marques and Teles's method (2008) adds to PBEsol the change in an atom's potential on losing half an electron, cut off to give the widest gap. It is self-consistent, without spin–orbit coupling. Against Tran and Blaha's measured gaps (2017), ours average 0.3 eV too wide for 32 semiconductors (at worst 1.0), and too narrow for five wide-gap oxides (0.5), seven wide-gap halides (1.0), and copper(I) oxide and halides (0.9). Quantum ESPRESSO's atomic code gives that change in the potential, and VASP the levels. Our own scripts trim the change, add it to the PAW data, choose the shells and radii, and find the band edges.", "caveats": ["The method is poor for magnets. In our tests the gaps of Fe₂O₃, MnO and NiO lay 0.6, 1.6 and 3.3 eV under the measured ones, Cr₂O₃'s wasn't widened, and CoO's and EuO's stayed closed. Both spins have the same correction here, but Doumont, Tran and Blaha (2019) did little better on the first five with one that depends on the spin. It can also err the other way: ferromagnetic GdN got a least direct gap of 1.9 eV, for a measured optical gap of 0.9 (Trodahl et al., 2007).", "Its base functional and its rule for d shells were kept here partly because the alternatives overshot measured gaps further, and this crystal may have been among those compared."]}, "notes": ["The method is poor for magnets. In our tests the gaps of Fe₂O₃, MnO and NiO lay 0.6, 1.6 and 3.3 eV under the measured ones, Cr₂O₃'s wasn't widened, and CoO's and EuO's stayed closed. Both spins have the same correction here, but Doumont, Tran and Blaha (2019) did little better on the first five with one that depends on the spin. It can also err the other way: ferromagnetic GdN got a least direct gap of 1.9 eV, for a measured optical gap of 0.9 (Trodahl et al., 2007)."], "structure": {"cell": {"a": 10.265}, "sites": [["Cs", "8c", 0.25, 0.25, 0.25], ["Na", "4a", 0, 0, 0], ["Fe", "4b", 0.5, 0.5, 0.5], ["Cl", "24e", 0.2664, 0, 0]], "relaxed_in": "r²SCAN+U+rVV10 (U = 2.5 eV on Fe)", "starting_structure": "a measured one from the Crystallography Open Database"}, "values": {"band_gap_in_PBEsol-1/2_in_eV": 1.62, "excess_of_the_least_direct_gap_over_the_band_gap_in_PBEsol-1/2_in_eV": 0}, "notes_on_the_results": {"notes": ["Band gap in PBEsol-1/2, by VASP, on the structure and in the magnetic order that r²SCAN+U+rVV10 gave: 1.62 eV, direct. That is in the zone of the magnetic cell, which is twice as large as the crystal's primitive cell and folds its bands.", "In plain PBEsol, the valence top's projection on the atoms' orbitals is 64% Cl p and 35% Fe d. Half an electron was taken from Cl 3p.", "The radii were scanned on a coarser k-mesh, where plain PBEsol gives a gap of 0.73 eV. With Cl 3p's potential cut off at 1.64, 1.91 and 2.24 Å, the gap is 1.52, 1.62 and 1.42 eV, against 0.73 without it, so 1.86 Å was taken, at the peak of a curve through those. With Fe 3d's potential cut off at 0.48, 0.56 and 0.66 Å, the gap is 1.54, 1.49 and 1.40 eV, against 1.61 without it, so it was left out.", "With the correction, the projection is 59% Cl p and 40% Fe d at the valence top, and 91% Fe d at the conduction bottom.", "Band gap in r²SCAN+U+rVV10 itself, by our DFT code in the ground state: 2.33 eV, direct.", "Moments within atomic spheres in PBEsol-1/2: Fe 4.10 μB (r²SCAN+U+rVV10 has 4.09)."]}, "run_times": {"this_calculation": ["VASP, PBEsol-1/2 ground state and band-edge search, with the coarser runs that choose the correction (20 atoms, 36 k-points, spin-polarised): 49 min on 16 vCPUs (AMD EPYC)."]}}